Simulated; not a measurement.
{"formula": "AgCuAl2Se4", "space_group": "I-42m", "property": "spin–orbit splittings at the band edges", "method": {"name": "r²SCAN with spin–orbit coupling", "program": "dft", "known_error": "In our tests on 11 semiconductors with no atom heavier than tellurium, r²SCAN's split-off energies were typically 5% under the measured ones (in Carrier and Wei, arXiv:cond-mat/0403409), while its gaps are usually too narrow, and its spin splittings have had only one test against measurement (Sakano et al., arXiv:1205.3005)."}, "notes": ["The bands, and so the gap, were made self-consistent with spin–orbit coupling, with no atom moved.", "The remaining notes are on the crystal's structure and ground state.", "r²SCAN puts Cu's and Ag's filled d levels too high, so such a compound's gap is typically 0.6 to 1.1 eV too narrow, and can close."], "values": {"r²SCAN_gap_without_the_coupling_eV": 1.1, "r²SCAN_gap_with_the_coupling_eV": 1.06, "valence_top_at": "Γ", "conduction_bottom_at": "Γ", "valence_spin_splitting_meV": 0, "valence_spin_splitting_coefficient_α_eV_Å": "under 0.05", "conduction_spin_splitting_meV": 0, "conduction_spin_splitting_coefficient_α_eV_Å": 0.09}, "structure": {"cell": {"a": 5.594, "c": 11.774}, "sites": [["Ag", "2a", 0, 0, 0], ["Cu", "2b", 0, 0, 0.5], ["Al", "4d", 0, 0.5, 0.25], ["Se", "8i", 0.2345, 0.2345, 0.368]], "relaxed_in": "r²SCAN", "starting_structure": "a calculated one from the Alexandria database"}, "ground_state": {"method": "r²SCAN", "program": "dft", "energy_above_hull_meV_per_atom": 34, "magnetic_order": "none"}, "notes_on_the_results": {"notes": ["Without the coupling, neither edge is a threefold level that lies clear of the other bands, so no split-off energy is given.", "Spins at the valence edge: the band's two branches lie within 1 meV of each other. Near Γ they have no splitting that is linear in k, or one with a coefficient under 0.05 eV Å.", "Spins at the conduction edge: the band's two branches lie within 1 meV of each other. Near Γ they part by 2αk, with a linear coefficient α of 0.09 eV Å across [0 0 1] and next to nothing along it. The spins turn the opposite way to k as k goes round the point, in Dresselhaus's pattern. Their component along any one axis makes up at most 50% of their squared length, with each direction of k weighted by its splitting squared."]}, "run_times": {"this_property": ["r²SCAN+SOC single point with band energies (8 atoms, 75 k-points, with a search for the band edges): 32 s on 16 vCPUs (AMD EPYC)."]}}